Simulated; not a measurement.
{"formula": "LiAgPa2O6", "space_group": "R3", "property": "refractive index and optical absorption", "method": {"name": "r²SCAN by independent particles, moved to HSE06's gap, without excitons, local fields, phonons or spin–orbit coupling", "program": "dft", "known_error": "In our tests on 54 crystals with direct gaps over 1.2 eV, it missed the refractive index measured below the gap by 3% on average, while Abbe numbers were about a quarter too high, and absorption near the edge was often only half the measured."}, "notes": ["If p, d or f levels of Pa form a band edge, spin–orbit coupling mixes them, which can brighten a weak or forbidden transition, though not one that parity forbids. r²SCAN misplaces the f levels of Pa, so the transitions from or to them are unreliable.", "The onsets share the error of HSE06's gap. In our three tests on gaps that end in an empty f level, HSE06 without spin–orbit coupling lay 0 to 1.1 eV above the measured optical gap.", "Coordinates of k are in the reciprocal axes of the conventional cell.", "The remaining notes are on the crystal's structure and ground state.", "Few compounds of Pa have been made, so a missing competing phase is likelier than usual.", "Where empty 5f levels set the gap, that in r²SCAN can be far narrower than a hybrid functional's, and we haven't tested it against measurement.", "With spin–orbit coupling a gap in r²SCAN is usually too narrow, so it needn't be nearer the real one than the gap without."], "caution": "Some of these results are doubtful; see the notes after them.", "values": {"refractive_index_at_long_wavelengths": 2.08, "electronic_permittivity": 4.32, "refractive_index_at_589_nm": 2.13, "birefringence_at_long_wavelengths": 0.007, "birefringence_at_589_nm": 0.008, "abbe_number": 30, "onset_of_direct_absorption_at_1_per_μm_eV": 4.54, "onset_above_band_gap_eV": 0.33, "onset_of_direct_absorption_at_10_per_μm_eV": 4.95, "direct_absorption_at_589_nm_per_μm": 0, "efficiency_of_an_ideal_solar_cell_0.5_μm_thick_by_direct_absorption_percent": 0.0}, "structure": {"cell": {"a": 5.649, "c": 15.224}, "sites": [["Li", "3a", 0, 0, 0], ["Ag", "3a", 0, 0, 0.4703], ["Pa", "3a", 0, 0, 0.2207], ["Pa", "3a", 0, 0, 0.7134], ["O", "9b", 0.0217, 0.3343, 0.2998], ["O", "9b", 0.0711, 0.7244, 0.7946]], "relaxed_in": "r²SCAN", "starting_structure": "a calculated one from the Alexandria database"}, "ground_state": {"method": "r²SCAN", "program": "dft", "energy_above_hull_meV_per_atom": 59, "magnetic_order": "none"}, "notes_on_the_results": {"notes": ["Every transition is moved up by 1.45 eV, which makes the least direct gap 4.54 eV, as in HSE06. The band gap in HSE06 is 4.21 eV, and without phonons nothing is absorbed between the two.", "The transition across r²SCAN's least direct gap, at a point near k = (0.03, 0.44, 0.4), is weak: its Kane energy 2|p|²/m is 0.05 eV, as a mean over polarisations (0.07 across c and 0.02 along c). No transition at that point up to 3.0 eV higher has a mean Kane energy of 1 eV.", "The polarisations' onsets lie close together: their spread, from where one reaches 1 per μm to where all do, is 0.02 eV.", "Up to 12 eV, the mean ε₂, smoothed by 0.1 eV, has a peak of 6.1 at 9.0 eV.", "Spin–orbit coupling, which is left out, narrows the least direct gap by 0.19 eV, and may move the onsets by as much."]}, "run_times": {"this_property": ["HSE06 single point with band energies (10 atoms, 4×4×4 k-mesh, bands at 1 k-point): 20 s on 16 vCPUs (Intel Xeon).", "r²SCAN single point with independent-particle optics (10 atoms, 5×5×5 k-mesh, 97 bands, k·p interpolation between the k-points): 45 s on 4 vCPUs (Intel Xeon).", "r²SCAN single point with independent-particle optics (10 atoms, 5×5×5 k-mesh, 1 k-point for the optics, 41 empty bands): 18 s on 4 vCPUs (Intel Xeon).", "Together these used 9.5 vCPU-minutes."]}}